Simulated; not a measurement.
{"formula": "GaMoF6", "space_group": "R-3", "property": "dielectric response", "method": {"name": "r²SCAN+U (U = 2.7 eV on Mo) finite displacements for the vibrations and the Born charges, by forces and Berry phases, and HSE06 perturbation theory for the electronic permittivity, at 0 K, in its magnetic order", "program": "dft", "known_error": "In our tests of this method on magnetic insulators in which HSE06 gave a value, most of them with a U, the electronic permittivity was typically 5% from the measured one (12 crystals, whose mean errors reached 10%), and the static one typically 7% (15, many measured at room temperature, whose mean errors reached 21%), but no tested crystal had a moment on a 4d or 5d metal."}, "notes": ["Perturbation theory here doesn't take r²SCAN with spin, so the electronic permittivity is HSE06's, on the same structure.", "The indices and the reflectance, at normal incidence, hold well below the gap and above the vibrations, and the polarisability is by Clausius and Mossotti's relation. A single permittivity is a mean over directions, and the single index and the reflectance follow from the mean electronic permittivity. The principal indices are listed lowest first, and the birefringence is their spread.", "Tensors have x along a and y in the plane of a and b, and a Born tensor is that of the atom at its site's listed position, with a row for each direction of the field.", "The listed frequencies are harmonic, at Γ and transverse, with each degenerate set given once. Stability away from Γ wasn't calculated.", "The remaining notes are on the crystal's structure and ground state.", "The gap in r²SCAN+U may be too narrow, but a U on Mo or W can also open a gap in a crystal that is really a metal.", "r²SCAN+U can choose the wrong magnetic order, or give one to a crystal that really has none."], "caution": "The crystal's structure or ground state is in some doubt; see the notes after the results.", "values": {"static_permittivity": 5.22, "electronic_permittivity": 2.37, "ionic_permittivity": 2.85, "refractive_index": 1.54, "principal_refractive_indices": [1.534, 1.534, 1.551], "birefringence": 0.016, "reflectance_below_the_gap": 0.045, "electronic_polarisability_Å3_per_formula_unit": 7.62, "static_permittivity_tensor": [[5.0, 0, 0], [0, 5.0, 0], [0, 0, 5.66]], "electronic_permittivity_tensor": [[2.35, 0, 0], [0, 2.35, 0], [0, 0, 2.4]], "born_charges_e": [{"site": "Ga", "mean": 3.38, "tensor": [[3.29, 0.44, 0], [-0.44, 3.29, 0], [0, 0, 3.55]]}, {"site": "Mo", "mean": 3.39, "tensor": [[3.35, -0.27, 0], [0.27, 3.35, 0], [0, 0, 3.46]]}, {"site": "F", "mean": -1.13, "tensor": [[-1.39, -0.34, 0.65], [-0.28, -0.83, 0.31], [0.64, 0.3, -1.17]]}], "infrared_active_frequencies_cm-1": [184, 208, 222, 236, 367, 369, 515, 522], "permittivity_that_each_adds": [0.18, 0.12, 0.54, 0.56, 0.44, 0.0, 0.41, 0.61], "other_optical_frequencies_cm-1": [141, 239, 274, 305, 476, 635], "highest_polar_longitudinal_frequency_cm-1": 648}, "structure": {"cell": {"a": 5.059, "c": 13.78}, "sites": [["Ga", "3a", 0, 0, 0], ["Mo", "3b", 0, 0, 0.5], ["F", "18f", 0.0181, 0.3748, 0.746]], "relaxed_in": "r²SCAN+U (U = 2.7 eV on Mo)", "starting_structure": "a calculated one, made by putting other elements into a structure from the Materials Project or the Crystallography Open Database and relaxing it with the learned potential PET-OMat"}, "ground_state": {"method": "r²SCAN+U", "program": "dft", "energy_above_hull_meV_per_atom": 0, "magnetic_order": "ferromagnetic", "kind_of_order_is_decided_in_this_method": false}, "notes_on_the_results": {"notes": ["Of the 2.85 that the ions add to the mean permittivity, 0.61 comes from the vibration at 522 cm⁻¹ (kinetic energy 88% F), 0.56 from that at 236 cm⁻¹ (66% F and 34% Ga) and 0.54 from that at 222 cm⁻¹ (38% Ga, 34% F and 28% Mo). The lowest vibration that adds 0.1 or more is at 184 cm⁻¹ (94% F), and adds 0.18. The polar vibrations' mean frequency, weighted by what each adds and taken over inverse squares, is 282 cm⁻¹.", "The lowest optical vibration's kinetic energy is 100% F, and the highest one's 100% F.", "The structure's symmetry forbids piezoelectricity.", "For comparison, the crystal was relaxed again and calculated wholly in PBEsol, with a U of 4.38 eV on Mo. Its volume there is 1.9% larger. Its gap on the k-mesh is then 3.96 eV. That gives a mean electronic permittivity of 2.51 and a static one of 5.45, with the lowest vibration at 128 cm⁻¹. That relaxation, and any run in PBEsol with phonons or Berry phases, count in this record's times, but not in its values.", "The remaining notes are on the crystal's structure and ground state.", "The magnetic order is undecided, since the lowest states are too close to rank with confidence.", "The gap depends on the order: in r²SCAN+U and on the same k-points, another state, with opposed spins and no net moment, has a gap that is 0.12 eV wider."]}, "run_times": {"this_property": ["r²SCAN+U finite-difference Γ-point phonons with their ground state (8 atoms, 98 k-points, spin-polarised): 35 s on 16 vCPUs (AMD EPYC).", "r²SCAN+U single point with Berry-phase polarisation, 9 runs (8 atoms, 5×5×5 k-mesh, spin-polarised): 9 to 20 s each on 4 vCPUs (AMD EPYC), summing to 2.7 min.", "HSE06 single point (8 atoms, 3×3×3 k-mesh, spin-polarised): 9 s on 16 vCPUs (AMD EPYC).", "HSE06 DFPT permittivity and Born charges with their ground state (8 atoms, 3×3×3 k-mesh, further k-points of its own for the field's response, spin-polarised): 54 s on 16 vCPUs (AMD EPYC).", "PBEsol+U single point, 2 runs (8 atoms, spin-polarised): 6 s (98 k-points) and 14 s (432 k-points) on 4 vCPUs (AMD EPYC).", "PBEsol+U relaxation (8 atoms, 98 k-points, spin-polarised, 6 steps): 12 s on 4 vCPUs (AMD EPYC).", "PBEsol+U single point with band energies, 2 runs (8 atoms, 432 k-points, spin-polarised): 14 s (bands at 10 k-points) and 18 s (bands at 91 k-points) on 4 vCPUs (AMD EPYC).", "PBEsol+U DFPT Γ-point phonons, permittivity and Born charges with their ground state (8 atoms, 98 k-points, further k-points of its own for the field's response, spin-polarised): 20 s on 16 vCPUs (AMD EPYC).", "Together these used 47 vCPU-minutes."]}}